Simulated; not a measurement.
{"formula": "SrCa2BiN", "space_group": "P4/mmm", "property": "point defect", "of": {"defect": "V on Ca's site"}, "method": {"name": "HSE06 supercell at one k-point, with the atoms held where r²SCAN+rVV10 left them after a search in PBEsol, and corrected for its size", "program": "VASP 6.6.1, with our DFT code for the band gap and the permittivities, our DFT code for the step to the valence-band top, and pydefect 0.10.1 for the correction", "known_error": "Twelve levels of V to Ni in five semiconductors, none an oxide or halide, lay 0.2 eV too near the valence band on average and up to 0.75. Any check of this hybrid's levels against measurement, here or in the notes, used r²SCAN's step from the supercell's highest filled level to the valence-band top. None was repeated with the hybrid's own step, which is used here. That step is calculated in our DFT code, and is taken to be the same in VASP."}, "notes": ["Only the nearest neighbours are listed, so longer bonds may be left out.", "The remaining notes are on the crystal's structure and ground state.", "The ground state's two gaps alone don't show whether spin–orbit coupling has inverted the bands.", "Without spin–orbit coupling, the gap in r²SCAN+rVV10 of a compound of Pb, Bi or Po can be far wider than the real one, as it is in PbTe and Bi₂Te₃.", "With spin–orbit coupling a gap in r²SCAN+rVV10 is usually too narrow, unless the bands are inverted, so it needn't be nearer the real one than the gap without."], "caution": "Some of these results are doubtful; see the notes after them.", "values": {"host_band_gap_eV": 0.83, "stable_charges": [2, 1, 0], "transition_levels": [{"charges": "+2/+1", "above_valence_band_eV": 0.05, "below_conduction_band_eV": 0.78}, {"charges": "+1/0", "above_valence_band_eV": 0.55, "below_conduction_band_eV": 0.27}]}, "structure": {"cell": {"a": 4.905, "c": 5.155}, "sites": [["Sr", "1a", 0, 0, 0], ["Ca", "2e", 0, 0.5, 0.5], ["Bi", "1c", 0.5, 0.5, 0], ["N", "1b", 0, 0, 0.5]], "relaxed_in": "r²SCAN+rVV10", "starting_structure": "a calculated one from the Alexandria database"}, "ground_state": {"method": "r²SCAN+rVV10", "program": "our DFT code", "energy_above_hull_meV_per_atom": 20, "magnetic_order": "none"}, "notes_on_the_results": {"notes": ["Charges from +3 to −1 were calculated, in a supercell of 50 atoms whose images lie 11.1 Å apart. There, at one mean-value k-point, away from Γ, VASP relaxed 23 defect structures with PBEsol, and then, with r²SCAN+rVV10, the best at each charge that the defect held. A relaxation stops, often at its first step in the second functional, once it is predicted to gain under 4 meV more in the first or 8 meV in the second, and that gain is counted. One that runs out of steps may have up to 50 meV left. The size correction (after Kumagai and Oba) uses a static permittivity of 24 to 31 by axis, from our DFT code's perturbation theory with r²SCAN. That functional gives this crystal a direct gap of only 0.51 eV, so the permittivity is a rough one, from a coarse k-mesh that avoids the points of high symmetry.", "VASP then ran HSE06 on five of the defect's structures and on the perfect cell, with the atoms held. Those are the states that were stable in r²SCAN or might become so, with any other spin that lay lowest in PBEsol but that neither of the two could hold, and the hybrid hasn't tested any other charge. The valence-band top is the perfect cell's highest level, moved by HSE06's own step from its k-point to the true top, and the gap of 0.8 eV is HSE06's by our DFT code. These values leave out spin–orbit coupling, which narrows the ground state's gap by 0.30 eV. The step from the perfect cell's highest filled level to the valence-band top is 0.47 eV, by two HSE06 runs in our DFT code on r²SCAN+rVV10's structures: the perfect supercell at its one k-point, and the crystal's own cell on a k-mesh. Having only one k-point shifts that level, usually downwards through the exact exchange, and counting the step from it cancels that error.", "As the Fermi level rises through the gap, the defect's charge goes from +2 to +1, then 0. (+2/+1) lies 0.05 eV above the valence-band top and 0.78 eV below the conduction-band bottom. (+1/0) lies 0.55 eV above the valence-band top and 0.27 eV below the conduction-band bottom. No negative state was found to be stable in the gap.", "Counting from the valence-band top, the study from r²SCAN+rVV10's energies, in the same gap, has (+2/+1) at 0.34 eV; (+1/0) at 0.58 eV. That study's figures are by VASP.", "At a charge of +2, with one unpaired electron and 83% of the atoms' spin on one V, it has 2 N at 1.81 Å, where Ca had 2 N at 2.45 Å, and lies 0.6 Å off the site, and 2 N atoms have moved 0.7 to 0.8 Å towards the defect's site. At a charge of +1, with two unpaired electrons and 87% of the atoms' spin on one V, it has 2 N at 1.89 Å, where Ca had 2 N at 2.45 Å. At a charge of 0, with three unpaired electrons and 86% of the atoms' spin on one V, it has 2 N at 1.92 Å, where Ca had 2 N at 2.45 Å.", "In HSE06 some of the charge is in a band at a charge of −1, so that state is left out.", "Where V has a partly filled d or f shell, its levels are less sure, since its structures and spins come from semilocal functionals, and a hybrid too can misplace such a shell. That near the valence-band top, and at so high a charge, (+2/+1) may not lie in the gap at all, given the error of the correction for the cell's size."]}, "run_times": {"this_property": ["Our DFT code, r²SCAN single point, 2 runs (5 atoms): 6 s (5×5×5 k-mesh) and 8 s (320 k-points) on 4 vCPUs (AMD EPYC).", "Our DFT code, r²SCAN single point with band energies, 2 runs (5 atoms, 192 k-points): 6 s (bands at 3 k-points) and 10 s (bands at 113 k-points) on 4 vCPUs (AMD EPYC).", "Our DFT code, HSE06 single point (5 atoms, 128 k-points): 16 s on 16 vCPUs (Intel Xeon).", "Our DFT code, r²SCAN single point with band energies (5 atoms, 216 k-points, bands at 4 k-points): 5 s on 4 vCPUs (Intel Xeon).", "Our DFT code, r²SCAN DFPT permittivity and Born charges with their ground state (5 atoms, 5×5×5 k-mesh): 3.0 min on 4 vCPUs (Intel Xeon).", "Our DFT code, r²SCAN DFPT Γ-point phonons with their ground state (5 atoms, 5×5×5 k-mesh): 9.0 min on 4 vCPUs (Intel Xeon).", "pydefect, finite-size charge corrections, 28 runs: 2 to 4 s each on 4 vCPUs, summing to 78 s.", "Our DFT code, HSE06 single point of the perfect supercell for the step to the valence-band top (50 atoms, 1 k-point): 81 s on 16 vCPUs (Intel Xeon).", "Our DFT code, HSE06 single point with band edges for the step to the valence-band top (5 atoms, 125 k-points): 34 s on 16 vCPUs (Intel Xeon).", "Its runs, timed or not, include those on the perfect crystal, and the semilocal search for the defect's structures."]}}